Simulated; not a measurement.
{"formula": "Bi2SnO5", "space_group": "Pnma", "property": "vacancy", "of": {"defect": "Sn vacancy", "charge": 0}, "method": {"name": "r²SCAN supercell, relaxed in a fixed cell", "program": "dft", "known_error": "In 25 pure metals the vacancy's energy was 0.3 eV from the measured one on average and up to 1.1 eV off, and five vacancies other than O's in compounds with a gap were 0.2 to 1.1 eV too low; no alloy or metallic compound was checked, and of magnetic compounds only two oxides, whose O vacancies were 0.3 and 0.9 eV too high."}, "notes": ["Only the neutral defect was calculated, though in a crystal with a gap a charged one may cost less.", "The values leave out spin–orbit coupling.", "The remaining notes are on the crystal's structure and ground state.", "The gap in r²SCAN is typically 20 to 30% too narrow, by our tests.", "With spin–orbit coupling a gap in r²SCAN is usually too narrow, so it needn't be nearer the real one than the gap without."], "caution": "The crystal's structure or ground state is in some doubt; see the notes after the results.", "structure": {"cell": {"a": 8.05, "b": 3.823, "c": 15.898}, "sites": [["Bi", "4c", 0.1333, 0.25, 0.079], ["Bi", "4c", 0.1758, 0.25, 0.7461], ["Sn", "4c", 0.0968, 0.25, 0.4261], ["O", "4c", 0.226, 0.25, 0.3159], ["O", "4c", 0.308, 0.25, 0.4972], ["O", "4c", 0.3749, 0.25, 0.1429], ["O", "4c", 0.3989, 0.25, 0.6717], ["O", "4c", 0.4351, 0.25, 0.9577]], "relaxed_in": "r²SCAN", "starting_structure": "a calculated one from the Alexandria database"}, "values": {"formation_energy_with_its_atom_put_in_its_element_eV": null, "element_as": null, "change_of_net_moment_muB": null}, "ground_state": {"method": "r²SCAN", "program": "dft", "energy_above_hull_meV_per_atom": 87, "magnetic_order": "none"}, "notes_on_the_results": {"notes": ["Its energy isn't settled. Of the 89 atoms over 5.0 Å away, it moves 1 by more than the 0.5 Å that is allowed. The largest such move is O's 0.57 Å, so the supercell may be too small for it, or the crystal unstable. The crystal itself has a lower form, into which the defect lets it relax. With the atom put back, the supercell of 128 atoms relaxes to 25 meV per atom under the crystal, or 3.18 eV in all. There O has moved furthest, by 0.41 Å, and to within 0.1 Å the space group is P2_1. In a supercell of 128 atoms that repeats every 11.1 Å, the calculation gave 7.48 eV for the vacancy, against grey Sn (space group Fd-3m). The vacancy is set against the supercell relaxed without it, which lies 3.18 eV under the undistorted crystal. A lone vacancy's energy in this crystal may be very different, so nothing here counts as a value. A learned potential (PET-OMat) finds the crystal itself ready to distort, as DFT does, so DFT started from the undistorted crystal. There was no general search for other minima, and one may be lower. Ten further starting structures for DFT had a new bond or two between the vacancy's anions, or one anion moved into the empty site. One of the second kind gave the lowest form. Its lead over the other forms may include the crystal's own gain.", "The remaining notes are on the crystal's structure and ground state.", "The ground state's band edges weren't searched for again with spin–orbit coupling, so its gap with that may be too wide."]}, "run_times": {"this_property": ["The learned potential PET-OMat, relaxations of a supercell with a vacancy (127 atoms, 1 defect position): 3.0 min on 16 vCPUs (AMD EPYC).", "r²SCAN relaxation in a fixed cell, 12 runs (4 k-points): from 89 s (127 atoms, 12 steps) to 7.2 min (127 atoms, 35 steps) on 16 vCPUs (AMD EPYC), summing to 39 min.", "r²SCAN single point, 25 runs: from 41 s (127 atoms, 4 k-points, spin-polarised) to 86 s (128 atoms, 8 k-points) on 16 vCPUs (AMD EPYC), summing to 28 min.", "r²SCAN single point, 2 runs (32 atoms): 21 s (16 k-points) and 36 s (32 k-points) on 4 vCPUs (AMD EPYC).", "Together these used 19 vCPU-hours.", "Its runs, timed or not, include those on the perfect crystal, but not any shared ones behind its element's energy."]}}